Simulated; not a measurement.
{"formula": "SrBiSbO6", "space_group": "P-31c", "property": "effective masses", "method": {"name": "r²SCAN without spin–orbit coupling or phonons, as the bare bands' conductivity masses, averaged over each edge's carriers at 300 K", "program": "The DFT code and BoltzTraP2 26.3.1", "known_error": "We have no test on bands as narrow as its holes', whose masses depend strongly on the functional, and whose real carriers often hop as small polarons, while in our tests the electrons' masses of 12 semiconductors were 8% off HSE06's."}, "notes": ["A carrier's mass is the harmonic mean over directions.", "The distance to the next band is the least at one k-point, among the states within 0.1 eV of the edge.", "Spin–orbit coupling on its heavy atoms can change the masses markedly.", "Coordinates of k are in the reciprocal axes of the conventional cell.", "The remaining notes are on the crystal's structure and ground state.", "The gap in r²SCAN is typically 20 to 30% too narrow, by our tests."], "structure": {"cell": {"a": 5.435, "c": 10.744}, "sites": [["Sr", "2b", 0, 0, 0], ["Bi", "2c", "1/3", "2/3", 0.25], ["Sb", "2d", "2/3", "1/3", 0.25], ["O", "12i", 0.0151, 0.3814, 0.6445]], "relaxed_in": "r²SCAN", "starting_structure": "a calculated one from the Alexandria database"}, "values": {"electron_mass_mₑ": 0.51, "electron_masses_by_direction_mₑ": {"in the ab plane": 0.44, "along c": 0.74}, "electron_density_of_states_mass_mₑ": 0.5, "effective_density_of_conduction_states_at_300_K_per_cm3": 9e+18, "conduction_bottom_at": "Γ", "distance_to_the_next_conduction_band_eV": 0.46, "hole_mass_mₑ": 5.5, "hole_masses_by_direction_mₑ": {"in the ab plane": 8.0, "along c": 3.3}, "hole_density_of_states_mass_mₑ": 8.3, "effective_density_of_valence_states_at_300_K_per_cm3": 6e+20, "valence_top_at": "near k = (0.34, 0.32, 0.48)", "distance_to_the_next_valence_band_eV": 0.0}, "ground_state": {"method": "r²SCAN", "program": "dft", "energy_above_hull_meV_per_atom": 14, "magnetic_order": "none"}, "run_times": {"this_property": ["r²SCAN single point with band energies, 2 runs (18 atoms, 48 k-points): 11 s (bands at 1 k-point) and 22 s (bands at 35 k-points) on 4 vCPUs (AMD EPYC).", "r²SCAN single point with band energies, 4 runs (18 atoms, 48 k-points): from 13 s (bands at 107 k-points) to 31 s (bands at 320 k-points) on 16 vCPUs (AMD EPYC), summing to 85 s.", "BoltzTraP2, band interpolation and Boltzmann transport (18 atoms, 10 bands, 307 irreducible k-points): 7 s on 4 vCPUs (AMD EPYC).", "Together these used 25 vCPU-minutes."]}}